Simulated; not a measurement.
{"formula": "Ba2Mg6Al", "space_group": "C2/m", "property": "electric field gradients and quadrupole couplings", "method": {"name": "r²SCAN", "program": "dft", "known_error": "In our tests on 74 crystals, 83 quadrupole couplings of various elements lay typically 10% from the measured ones, and within 25% four times in five, though small ones can be far off."}, "notes": ["The gradients are for atoms at rest. Vzz is the tensor's principal value of largest size. A coupling is the size of eQVzz/h, for the isotope's tabulated quadrupole moment Q (Stone, IAEA, INDC(NDS)-0833, 2021). A site's number counts its element's sites in the structure's order."], "caution": "Some of these results are doubtful; see the notes after them.", "values": {"sites": {"Ba": {"Vzz_1e21_V_per_m2": 3.56, "asymmetry": 0.97, "isotope": "137Ba", "quadrupole_coupling_size_MHz": 20.3, "highest_NQR_line_MHz": 11.6}, "Mg1": {"Vzz_1e21_V_per_m2": 0.58, "asymmetry": 0.79, "isotope": "25Mg", "quadrupole_coupling_size_MHz": 2.8, "highest_NQR_line_MHz": 0.767}, "Mg2": {"Vzz_1e21_V_per_m2": -0.73, "asymmetry": 0.75, "isotope": "25Mg", "quadrupole_coupling_size_MHz": 3.51, "highest_NQR_line_MHz": 0.967}, "Al": {"Vzz_1e21_V_per_m2": -1.74, "asymmetry": 0.49, "Vzz_axis": "at 31° to its shortest bond (to Mg)", "isotope": "27Al", "quadrupole_coupling_size_MHz": 6.17, "highest_NQR_line_MHz": 1.78}}}, "structure": {"cell": {"a": 10.711, "b": 6.839, "c": 7.351, "beta": 96.7}, "sites": [["Ba", "4i", 0.3416, 0, 0.1113], ["Mg", "4i", 0.1284, 0, 0.6831], ["Mg", "8j", 0.115, 0.2676, 0.3628], ["Al", "2a", 0, 0, 0]], "relaxed_in": "r²SCAN", "starting_structure": "a calculated one from the Alexandria database"}, "ground_state": {"method": "r²SCAN", "program": "dft", "energy_above_hull_meV_per_atom": 79, "magnetic_order": "none"}, "notes_on_the_results": {"notes": ["By Löwdin's projections, Al's p orbital along the axis of Vzz holds 1.07 electrons, and the two across it 1.02 each on average. These counts move charge from anions to cations, so they compare only between sites with like neighbours, and to about 0.03 electron. In our tests an imbalance of under 0.2 electron followed the gradient poorly.", "At Ba, Mg1 and Mg2, a coarser mesh of k-points may change the gradient by up to a quarter, or by 0.04 × 10²¹ V/m² where it is small.", "Where the asymmetry is near 1, Vzz's sign and axis say little."]}, "run_times": {"this_property": ["r²SCAN single point with electric field gradients, 2 runs (9 atoms): 16 s (700 k-points) and 28 s (1,521 k-points) on 16 vCPUs (AMD EPYC).", "r²SCAN single point (9 atoms, 384 k-points): 14 s on 16 vCPUs (AMD EPYC).", "Together these used 15 vCPU-minutes."]}}